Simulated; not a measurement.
{"formula": "FeZn5", "space_group": "Cmmm", "property": "magnetic moments under pressure", "method": {"name": "r²SCAN, from cells of slightly less and more volume with the shape and atoms relaxed, at 0 K", "program": "dft", "known_error": "In our tests of r²SCAN on three strongly magnetic metals, the net moment's fall with pressure was within 12% of the measured one in two of them, but three times too small in YFe₂, and in 29 crystals whose d ln m/d ln V was 1 or more, another meta-GGA found no magnetic order in half, and typically differed by a factor of two in the rest."}, "notes": ["The remaining notes are on the crystal's structure and ground state.", "r²SCAN puts the magnetic metals Cr, Fe and Co too low in energy beside many of their compounds, so one that has been made can seem unstable, most of all where that element is among its competing phases.", "r²SCAN can give a metal moments that are too large, or that the real one lacks, and can choose the wrong order."], "values": {"log_moment_slope_with_log_volume": 0.94, "hydrostatic_bulk_modulus_GPa": 109}, "structure": {"cell": {"a": 3.78, "b": 11.241, "c": 3.781}, "sites": [["Fe", "2a", 0, 0, 0], ["Zn", "2c", 0.5, 0, 0.5], ["Zn", "4i", 0, 0.3337, 0], ["Zn", "4j", 0, 0.1629, 0.5]], "relaxed_in": "r²SCAN", "starting_structure": "a calculated one from the Alexandria database"}, "ground_state": {"method": "r²SCAN", "program": "dft", "energy_above_hull_meV_per_atom": 14, "magnetic_order": "antiferromagnetic"}, "notes_on_the_results": {"notes": ["With 2% less and more volume (steps of 0.02 in ln V), and the shape and atoms relaxed, in the same magnetic order, the pressure changes by +2.29 and −2.07 GPa, which is a bulk modulus of 109 GPa. Each 1% of volume changes a by 0.36%, b by 0.30% and c by 0.34%.", "The integral of the spin density's size, which is 0.50 μB per atom, changes by −1.89% when squeezed and by +1.87% when stretched, so d ln m/d ln V is 0.94."]}, "run_times": {"this_property": ["r²SCAN relaxation in a fixed cell, 6 runs (12 atoms, 616 k-points, spin-polarised): from 12 s (1 step) to 36 s (3 steps) on 16 vCPUs, summing to 2.3 min."]}}